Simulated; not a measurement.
{"conductor": "Ru (hcp)", "grain_boundary": "asymmetric 70° boundary (10 -6 -4 1)/(8 -6 -2 -9)", "guest": "H", "series": ["One H atom in each repeat of the asymmetric 70° boundary (10 -6 -4 1)/(8 -6 -2 -9) of Ru (hcp)"], "method_of_the_energies": "Plane-wave PAW DFT in our DFT code, at 0 K, without vibrations or spin–orbit coupling. The periodic cell has 238 atoms, and two boundaries about 16 Å apart, which an inversion makes alike. r²SCAN relaxed its atoms (to 0.015 eV/Å, on a coarser mesh, and without the program's test for saddles) and its third vector. The energies are single points on a mesh of 20 k-points in the whole zone, in a single layer along the normal, with a Gaussian smearing of 0.15 eV extrapolated to none, and with the search for lower electronic states on. Those in PBEsol and RPBE are on r²SCAN's structures, scaled evenly to each method's own bulk volume. The plane waves fade out smoothly around 540 eV in r²SCAN, 510 eV in PBEsol and 510 eV in RPBE. The segregation energy is the cost of moving the guest to the boundary from the perfect crystal, so a negative one favours the boundary. In the perfect crystal the guest has the lowest of 3 forms that r²SCAN relaxed, in holes that a learned potential proposed or in an atom's place. That cell is fixed, and has 144 sites and 66 k-points. Any of the host's atoms that are gained or lost count at the bulk's energy. The clean boundary has the same cutoffs and k-points.", "method_of_the_resistance": "Landauer transmission at zero bias between two semi-infinite perfect crystals, from plane-wave PAW DFT in our DFT code, in r²SCAN, PBEsol and LAK (the meta-GGA of Lebeda, Aschebrock and Kümmel), all on one structure. The junction's potential comes from a slab of 344 atoms, with about 15 Å or more of each crystal, k-points that span 38 Å or more, a Gaussian smearing of 0.1 eV and no search for lower electronic states. Each crystal's potential comes from a bulk run of its own. The plane waves fade out smoothly around 540 eV in r²SCAN, 510 eV in PBEsol and 570 eV in LAK. The conductance per area, G, is averaged over the electrons' energies at 300 K, with the atoms at rest, and is summed over 52 inequivalent k-points in r²SCAN, on a fixed mesh of 10×10. With G₁ and G₂ the perfect crystals' ballistic conductances, the specific resistance is 1/G − (1/G₁ + 1/G₂)/2, a formula that takes the arriving electrons' directions to be randomised. 1 fΩ m² is 10⁻¹⁵ Ω m². The junction is one boundary of the periodic cell, cut midway to the next on each side, and not relaxed again. The program's second, refined self-consistent run was left out.", "structure_found_by": "The clean boundary is the lowest that r²SCAN relaxed after a search on learned potentials. The learned potential PET-MAD relaxed one H atom in each of 152 of the boundary's holes, which gave 112 unlike sites that lie within 4 Å of its plane and beside a disturbed atom. This series takes that potential's three lowest, and others spread evenly over its ranks. This one was number 36 from the lowest, and r²SCAN relaxed it, with no annealing. The guests repeat with the cell.", "tests": "For three lone O and C atoms at such boundaries in Ru and Cu, finer meshes at the boundary changed the segregation energy by at most 0.025 eV (2.5%). A finer sum over k-points, with 15 Å of each crystal in place of 11, changed the added resistance by at most 3% of itself. Thicker grains weren't tested with a guest. Without one, grains about 1.7 times as thick changed the resistance by 7% in MoSi2, by 4% in Cu and by under 2% in seven other conductors. On 15 ordered grain boundaries in 11 conductors, 25 Å of each crystal in the slab changed the resistance by at most 0.5%. As a second code, SIESTA with TBtrans repeated 21 of our smaller general boundaries and faults in PBEsol, on the same structures and by the same formula. Of those, 9 had guests, and all were drawn at random. Our DFT code's whole resistance differed from SIESTA's by a median 0.9%, and by at most 19%.", "lab_check": "We found no usable measurement of what a known amount of an impurity adds to a boundary's resistance. On elemental metals' clean boundaries this method missed its lab check, as in earlier studies, since real polycrystals resisted up to several times as much. These energies haven't been compared with measurements.", "geometry": {"chosen": "At random, from the boundaries with unlike planes on the two sides that fit a small periodic cell, are turned by over 15° and lie over 10° from a symmetric one. It stands for a general boundary, but isn't a draw from a real film's.", "lower grain": {"plane": "(10 -6 -4 1)", "along_x": "[0 -1 1 -2]"}, "upper grain": {"plane": "(8 -6 -2 -9)", "along_x": "[-2 -5 7 0]"}, "disorientation_deg": 70, "that_smallest_equivalent_rotation's_axis_from_the_boundary's_normal_deg": 36, "largest_strain_of_either_grain_in_the_plane_percent": 0.14, "r²SCAN_lattice_constants_A": [2.704, 2.704, 4.262]}, "guests_per_nm2": 0.99, "segregation_energy_eV": {"r²SCAN": -0.01, "PBEsol": -0.01, "RPBE": -0.01}, "resistance": {"r²SCAN": {"specific_resistance_fOhm_m2": 0.765, "conductance_per_fOhm_m2": 0.7148, "perfect_crystal's_ballistic_conductance_per_fOhm_m2": {"lower grain": 1.48, "upper grain": 1.69}, "percent_of_channels_reflected": {"lower grain": 51.8, "upper grain": 57.6}, "percent_that_must_reflect_for_want_of_a_channel_at_the_same_wavevector_of_this_cell": {"lower grain": 0.0, "upper grain": 12.0}, "change_in_the_resistance_on_every_other_k_point_percent": 0.4}, "PBEsol": {"specific_resistance_fOhm_m2": 0.768, "conductance_per_fOhm_m2": 0.7119, "perfect_crystal's_ballistic_conductance_per_fOhm_m2": {"lower grain": 1.48, "upper grain": 1.68}, "percent_of_channels_reflected": {"lower grain": 51.7, "upper grain": 57.6}, "percent_that_must_reflect_for_want_of_a_channel_at_the_same_wavevector_of_this_cell": {"lower grain": 0.0, "upper grain": 13.0}, "change_in_the_resistance_on_every_other_k_point_percent": 0.1}, "LAK": {"specific_resistance_fOhm_m2": 0.771, "conductance_per_fOhm_m2": 0.7121, "perfect_crystal's_ballistic_conductance_per_fOhm_m2": {"lower grain": 1.48, "upper grain": 1.69}, "percent_of_channels_reflected": {"lower grain": 52.0, "upper grain": 57.8}, "percent_that_must_reflect_for_want_of_a_channel_at_the_same_wavevector_of_this_cell": {"lower grain": 0.0, "upper grain": 12.0}, "change_in_the_resistance_on_every_other_k_point_percent": 0.4}}, "its_range_across_methods_as_percent_of_their_mean": 0.8, "resistivity_that_one_such_boundary_across_a_line_every_10_nm_would_add_uOhm_cm": {"r²SCAN": 7.65, "PBEsol": 7.68, "LAK": 7.71}, "the_clean_boundary": {"r²SCAN_energy_J_m2": 2.21, "specific_resistance_fOhm_m2": {"r²SCAN": 0.76, "PBEsol": 0.763, "LAK": 0.765}}, "added_resistance": {"fOhm_m2": {"r²SCAN": 0.006, "PBEsol": 0.005, "LAK": 0.006}, "as_percent_of_the_clean": {"r²SCAN": 0.7, "PBEsol": 0.7, "LAK": 0.8}, "agreement": "It's within our margin of 1.5% in every method.", "fOhm_m2_on_every_other_k_point": {"r²SCAN": 0.006, "PBEsol": 0.005, "LAK": 0.007}}, "the_boundary": {"about": "In r²SCAN, against the perfect crystal with as many atoms. An atom is disturbed if its dozen or so nearest neighbours lie, as a root mean square, over 0.26 Å from their places on either side. Those counts, the distances and the holes are of the host's atoms alone. A guest's neighbours reach to 1.25 times its shortest bond to another element, allowing for the atoms' sizes.", "guests": [{"height_over_the_boundary's_plane_A": 3.5, "neighbours_A": [["Ru", 1.91], ["Ru", 1.92], ["Ru", 1.94], ["Ru", 1.94], ["Ru", 1.95], ["Ru", 1.96]], "Voronoi_volume_A3": 7.3, "Bader_charge_e": -0.23}], "the_guest_in_the_bulk": {"sort": "an added atom", "neighbours_A": [["Ru", 1.93], ["Ru", 1.93], ["Ru", 1.93], ["Ru", 1.93], ["Ru", 1.93], ["Ru", 1.93]], "Voronoi_volume_A3": 7.2, "Bader_charge_e": -0.23}, "farthest_that_a_host_atom_moved_A": 0.06, "with_the_guests": {"repeat's_area_A2": 100.7, "excess_volume_A3_per_A2": 0.3, "disturbed_atoms_per_nm2": 38.7, "thickness_of_their_layer_A": 6.9, "change_in_pairs_within_3.24_A_per_nm2": {"Ru–Ru": -16.9}, "shortest_distances_A": {"Ru–Ru": {"here": 2.39, "in_the_bulk": 2.64}}, "roomiest_hole's_distance_to_its_atoms_A": {"here": 2.11, "in_the_bulk": 1.89}}, "clean": {"repeat's_area_A2": 100.7, "excess_volume_A3_per_A2": 0.29, "disturbed_atoms_per_nm2": 38.7, "thickness_of_their_layer_A": 6.9, "change_in_pairs_within_3.24_A_per_nm2": {"Ru–Ru": -16.9}, "shortest_distances_A": {"Ru–Ru": {"here": 2.39, "in_the_bulk": 2.64}}, "roomiest_hole's_distance_to_its_atoms_A": {"here": 2.11, "in_the_bulk": 1.89}}}, "structure": {"repeat_in_the_plane_A": [[9.7382, 0.0, 0.0], [4.1066, 10.3436, 0.0]], "lower_crystal": {"fills_the_heights_below_A": -0.134, "vectors_A": [[-9.7382, 0.0, 0.0], [-4.1066, -10.3436, 0.0], [-3.7427, -2.0334, 0.2681]], "atoms_A": [["Ru", 5.054, 1.687, -1.586], ["Ru", 3.558, 0.169, -0.022]]}, "atoms_between_A": [["Ru", 3.566, 0.166, -0.027], ["Ru", 10.279, 10.177, 0.027], ["Ru", 3.911, 8.487, 0.29], ["Ru", 6.545, 8.134, 0.322], ["Ru", 9.914, 6.444, 0.541], ["Ru", 2.799, 6.115, 0.571], ["Ru", 6.177, 4.415, 0.778], ["Ru", 8.797, 4.07, 0.798], ["Ru", 2.448, 2.377, 1.019], ["Ru", 5.062, 2.043, 1.08], ["Ru", 8.416, 0.346, 1.311], ["Ru", 1.319, 0.011, 1.344], ["Ru", 8.786, 8.667, 1.613], ["Ru", 11.403, 8.319, 1.673], ["Ru", 5.031, 6.625, 1.888], ["Ru", 7.657, 6.282, 1.924], ["Ru", 11.056, 4.585, 2.091], ["Ru", 3.935, 4.25, 2.136], ["Ru", 9.94, 2.193, 2.389], ["Ru", 7.307, 2.55, 2.404], ["Ru", 3.552, 0.506, 2.663], ["Ru", 6.167, 0.195, 2.701], ["Ru", 3.913, 8.855, 2.924], ["Ru", 6.504, 8.493, 2.985], ["Ru", 9.935, 6.801, 3.241], ["Ru", 2.796, 6.492, 3.276], ["Ru", 8.823, 4.406, 3.434], ["Ru", 6.182, 4.759, 3.484], ["Ru", 2.449, 2.702, 3.715], ["Ru", 5.057, 2.387, 3.74], ["Ru", 8.393, 0.699, 3.942], ["Ru", 1.334, 0.345, 4.007], ["Ru", 8.847, 9.002, 4.227], ["Ru", 11.422, 8.705, 4.413], ["Ru", 7.619, 6.652, 4.537], ["Ru", 5.02, 7.044, 4.64], ["Ru", 3.938, 4.624, 4.745], ["Ru", 11.021, 4.894, 4.752], ["Ru", 9.964, 2.524, 4.975], ["Ru", 7.295, 2.912, 5.073], ["Ru", 3.578, 0.812, 5.366], ["Ru", 6.174, 0.503, 5.49], ["Ru", 8.771, 4.874, 5.96], ["Ru", 6.958, 8.706, 5.987], ["Ru", 9.729, 7.284, 5.993], ["Ru", 12.252, 6.803, 6.014], ["Ru", 6.143, 5.236, 6.225], ["Ru", 5.005, 2.844, 6.253], ["Ru", 8.644, 0.219, 6.42], ["Ru", 2.345, 2.889, 6.487], ["Ru", 1.38, 0.349, 6.598], ["Ru", 4.395, 8.433, 6.675], ["Ru", 3.673, 4.974, 7.162], ["Ru", 9.496, 2.493, 7.346], ["Ru", 11.332, 8.794, 7.359], ["Ru", 10.792, 4.957, 7.432], ["Ru", 6.968, 1.915, 7.666], ["Ru", 7.715, 6.899, 7.797], ["Ru", 8.856, 9.304, 7.999], ["Ru", 7.941, 4.332, 8.136], ["Ru", 4.214, 1.562, 8.165], ["Ru", 5.138, 6.598, 8.467], ["Ru", 6.208, 8.973, 8.528], ["Ru", 5.485, 3.944, 8.582], ["Ru", 1.648, 1.352, 8.795], ["Ru", 12.203, 6.336, 8.961], ["Ru", 2.761, 3.626, 9.067], ["Ru", 8.799, 0.914, 9.24], ["Ru", 3.589, 8.648, 9.241], ["Ru", 9.507, 5.889, 9.503], ["Ru", 9.942, 3.29, 9.679], ["Ru", 6.15, 0.523, 9.71], ["Ru", 10.668, 8.348, 9.775], ["Ru", 6.909, 5.547, 10.096], ["Ru", 7.295, 2.844, 10.164], ["Ru", 8.038, 7.917, 10.267], ["Ru", 3.551, 0.127, 10.281], ["H", 11.031, 6.564, 10.446], ["Ru", 4.31, 5.169, 10.58], ["Ru", 4.671, 2.499, 10.652], ["Ru", 5.051, 10.149, 10.821], ["Ru", 5.428, 7.558, 10.887], ["Ru", 11.45, 4.787, 11.165], ["Ru", 2.077, 2.157, 11.242], ["Ru", 12.156, 9.777, 11.38], ["Ru", 12.578, 7.202, 11.45], ["Ru", 8.793, 4.431, 11.686], ["Ru", 9.179, 1.785, 11.728], ["Ru", 9.518, 9.412, 11.914], ["Ru", 9.897, 6.818, 11.993], ["Ru", 6.175, 4.056, 12.216], ["Ru", 6.541, 1.42, 12.245], ["Ru", 6.922, 9.047, 12.444], ["Ru", 7.304, 6.447, 12.509], ["Ru", 3.566, 3.69, 12.747], ["Ru", 3.936, 1.065, 12.789], ["Ru", 4.3, 8.688, 13.007], ["Ru", 4.678, 6.075, 13.035], ["Ru", 10.669, 3.325, 13.282], ["Ru", 1.31, 0.701, 13.324], ["Ru", 11.417, 8.318, 13.542], ["Ru", 11.797, 5.699, 13.594], ["Ru", 8.047, 2.946, 13.809], ["Ru", 8.429, 0.328, 13.859], ["Ru", 8.794, 7.948, 14.079], ["Ru", 9.172, 5.335, 14.121], ["Ru", 5.431, 2.582, 14.351], ["Ru", 9.912, 10.307, 14.391], ["Ru", 6.171, 7.579, 14.609], ["Ru", 6.551, 4.964, 14.657], ["Ru", 2.81, 2.215, 14.885], ["Ru", 7.29, 9.936, 14.924], ["Ru", 3.554, 7.205, 15.147], ["Ru", 3.931, 4.591, 15.194], ["Ru", 9.922, 1.844, 15.423], ["Ru", 4.669, 9.577, 15.467], ["Ru", 10.667, 6.84, 15.685], ["Ru", 11.044, 4.223, 15.728], ["Ru", 7.303, 1.479, 15.959], ["Ru", 11.785, 9.204, 16.003]], "upper_crystal": {"fills_the_heights_above_A": 16.11, "vectors_A": [[-9.7382, 0.0, 0.0], [-4.1066, -10.3436, 0.0], [0.7426, 4.988, 0.2679]], "atoms_A": [["Ru", 8.045, 6.468, 16.221], ["Ru", 8.423, 3.852, 16.266]]}}, "run_times": ["relaxations of the guest in the boundary's holes, on the learned potential PET-MAD (238 atoms): 523 s on 32 vCPUs (Intel Xeon).", "r²SCAN relaxation of the boundary with its guest, in our DFT code (238 atoms): 455 s on 32 vCPUs (Intel Xeon).", "r²SCAN single points of the grains' perfect crystals, in our DFT code, 2 runs (2 atoms): 10 to 12 s each on one H200.", "r²SCAN relaxation of the clean boundary, in our DFT code (236 atoms): 16 s on one H200.", "relaxations of the guest in the perfect crystal's holes, on the learned potential PET-MAD (145 atoms): 96 s on 32 vCPUs (AMD EPYC).", "r²SCAN relaxation of the guest in the perfect crystal, in our DFT code, 3 runs (144 to 145 atoms): 14 to 18 s each on one H200.", "r²SCAN single point of the perfect supercell, in our DFT code (144 atoms): 56 s on 16 vCPUs (AMD EPYC).", "r²SCAN single point of the guest in the perfect crystal, in our DFT code (145 atoms): 90 s on one H200.", "r²SCAN single point of the perfect supercell, in our DFT code (144 atoms): 72 s on one H200.", "PBEsol relaxation of the bulk, in our DFT code (2 atoms): 8 s on 16 vCPUs (AMD EPYC).", "PBEsol single point of the guest in the perfect crystal, in our DFT code (145 atoms): 52 s on one H200.", "PBEsol single point of the perfect supercell, in our DFT code (144 atoms): 40 s on one H200.", "RPBE relaxation of the bulk, in our DFT code (2 atoms): 9 s on 16 vCPUs (AMD EPYC).", "RPBE single point of the guest in the perfect crystal, in our DFT code (145 atoms): 69 s on one H200.", "RPBE single point of the perfect supercell, in our DFT code (144 atoms): 44 s on one H200.", "r²SCAN single point of the bicrystal with its guests, in our DFT code (238 atoms): 101 s on one H100.", "PBEsol single point of the bicrystal with its guests, in our DFT code (238 atoms): 45 s on one H100.", "PBEsol single points of the grains' perfect crystals, in our DFT code (2 atoms): 13 s on one H200.", "RPBE single point of the bicrystal with its guests, in our DFT code (238 atoms): 50 s on one H100.", "RPBE single points of the grains' perfect crystals, in our DFT code (2 atoms): 9 s on one H200.", "r²SCAN single point of the bicrystal, in our DFT code (236 atoms): 90 s on one H200.", "PBEsol single point of the bicrystal, in our DFT code (236 atoms): 50 s on one H200.", "RPBE single point of the bicrystal, in our DFT code (236 atoms): 46 s on one H200.", "r²SCAN transmission in our DFT code (344 atoms): 331 s on one H100.", "PBEsol transmission in our DFT code (344 atoms): 307 s on one H100.", "LAK transmission in our DFT code (344 atoms): 370 s on one H100.", "r²SCAN transmission in our DFT code (343 atoms): 297 s on one H200.", "PBEsol transmission in our DFT code (343 atoms): 279 s on one H200.", "LAK transmission in our DFT code (343 atoms): 324 s on one H200.", "r²SCAN relaxation of the boundary with its guests taken out again, in our DFT code (236 atoms): 218 s on 32 vCPUs (AMD EPYC)."]}